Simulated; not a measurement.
{"formula": "TiNbFe2", "space_group": "P4/mmm", "property": "electric field gradients and quadrupole couplings", "method": {"name": "r²SCAN", "program": "dft", "known_error": "In our tests on 74 crystals, none a known magnet or with a U, 83 quadrupole couplings lay typically 10% from the measured ones, but small ones can be far off, and in four salts with nearly degenerate d orbitals Fe's Mössbauer splittings were mostly 1.6 to 3 times too large."}, "notes": ["The gradients are for atoms at rest. Vzz is the tensor's principal value of largest size. A coupling is the size of eQVzz/h, for the isotope's tabulated quadrupole moment Q (Stone, IAEA, INDC(NDS)-0833, 2021).", "The gradients are those of the magnetic state, whose order, uneven filling of the orbitals or slight distortion can give a site a gradient or an asymmetry that the structure's symmetry forbids. Where it makes a site's atoms differ, the largest is given. An NQR line leaves out the hyperfine field of that order, which would split it.", "The remaining notes are on the crystal's structure and ground state.", "r²SCAN puts the magnetic metals Cr, Fe and Co too low in energy beside many of their compounds, so one that has been made can seem unstable, most of all where that element is among its competing phases.", "r²SCAN can give a metal moments that are too large, or that the real one lacks, and can choose the wrong order."], "caution": "Some of these results are doubtful; see the notes after them.", "values": {"sites": {"Ti": {"Vzz_1e21_V_per_m2": 0.36, "asymmetry": 0.0, "isotope": "49Ti", "quadrupole_coupling_size_MHz": 2.18, "highest_NQR_line_MHz": 0.467}, "Nb": {"Vzz_1e21_V_per_m2": -0.59, "asymmetry": 0.0, "Vzz_axis": "along c", "isotope": "93Nb", "quadrupole_coupling_size_MHz": 4.57, "highest_NQR_line_MHz": 0.762}, "Fe": {"Vzz_1e21_V_per_m2": -0.15, "asymmetry": 0.23}}}, "structure": {"cell": {"a": 4.31, "c": 3.033}, "sites": [["Ti", "1a", 0, 0, 0], ["Nb", "1c", 0.5, 0.5, 0], ["Fe", "2e", 0, 0.5, 0.5]], "relaxed_in": "r²SCAN", "starting_structure": "a calculated one from the Alexandria database"}, "ground_state": {"method": "r²SCAN", "program": "dft", "energy_above_hull_meV_per_atom": 88, "magnetic_order": "ferrimagnetic"}, "notes_on_the_results": {"notes": ["By Löwdin's projections, Nb's d orbitals hold 4.46 electrons, and dxy + dx²−y² − (dxz + dyz)/2 − dz² is −0.03, with z along the axis of Vzz. These counts move charge from anions to cations, so they compare only between sites with like neighbours, and to about 0.03 electron. A positive imbalance makes Vzz more positive, but uneven p orbitals, which aren't counted, often outweigh it.", "At Ti and Fe, a coarser mesh of k-points may change the gradient by up to a quarter, or by 0.04 × 10²¹ V/m² where it is small.", "The remaining notes are on the crystal's structure and ground state.", "Another structure of this formula, one built by analogy in space group Fm-3m, lies 6 meV per atom below the crystal."]}, "run_times": {"this_property": ["r²SCAN single point with electric field gradients, 2 runs (4 atoms, spin-polarised): 50 s (7,056 k-points) and 1.8 min (17,576 k-points) on 16 vCPUs (Intel Xeon).", "r²SCAN single point (4 atoms, 3,744 k-points, spin-polarised): 2.3 min on 4 vCPUs (Intel Xeon).", "Together these used 50 vCPU-minutes."]}}